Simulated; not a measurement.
{"material": "amorphous SiO₂/largely crystalline HfO₂ with an oxide layer of 75% Sc and 25% Gd", "family": "dipole layers between amorphous silica and largely crystalline hafnia", "design": {"dopant": "Sc", "codopant": "Gd", "share": 25}, "added_cations_1e14_per_cm2": {"Gd": 1.81, "Sc": 5.44}, "method": "Learned potentials made this structure. NEP89 quenched the two films, and PET-MAD relaxed them, and then, with every mass set to 25 u, melted the middle of the stack at 5000 K, held it at 3200 K for 4.5 ps, cooled it to 1400 K in 9 ps and then to 100 K, and relaxed it. r²SCAN in VASP at 420 eV (PAW, Γ point, dipole correction) then relaxed it for up to 12 steps, towards 0.12 eV/Å. Atoms tagged 0 stayed where the potentials put them, and those tagged 2 moved as one body. A threshold shift is the vacuum step of a blank, which is the same stack with a layer of HfO₂, less this stack's. The learned potential is poor for open 4f shells, so it melted Y in place of Gd, and only the DFT relaxation tells the two apart. There Gd is trivalent, with its 4f electrons held in the core, so their levels are left out of the gap. Our DFT code has no PAW file of Eu, Gd or Yb with 4f in the core, so VASP calculated these cells. The undoped ones are our DFT code's.", "check_against_measurements": "This method missed its check: for six elements, differences between mean shifts were 0.32 V off, where 0.25 was allowed and predicting no change gives 0.44. That supports a large change's direction, and not its size. The other quantities are unchecked. Measured with Gd alone, in other stacks: about −0.35 V from a cap of unknown dose, though +0.11 V without the gate's silicon overlayer (Caraveo-Frescas et al., Applied Physics Letters, 2012). Measured with Sc alone, in other stacks: −0.05 V for a whole film of its oxide, with fixed charge taken out (Adachi et al., ECS Transactions 11(4), 157, 2007).", "limits": "There is no silicon channel, gate metal or fixed charge, and the layer was put at the interface by hand. The potentials have no explicit long-range electrostatics. PET-MAD's energies favour large dipoles more than r²SCAN's do, so it probably exaggerates differences between layers. The slab's free faces can set its gap. The melt's height is fixed by an assumed volume for each oxide, which the added thickness mostly repeats.", "note": "This is one small glass. Its step scatters from glass to glass by 0.6 to 1.2 V, depending on the layer, so only the mean of many is a prediction. A state's shares are of its weight inside VASP's PAW spheres, and another division would give other shares.", "zero_of_the_shifts": "The blank only adds HfO₂ to HfO₂, which should shift nothing, yet its vacuum step lies 0.26 ± 0.05 V from that of the stack with no layer, for an unknown cause. So the zero of these shifts is unsure by about that much, and those from the blank were mostly more negative than the measured ones.", "threshold_shift_of_all_cells_V": {"mean": -0.302, "standard_error": 0.073, "cells": 128, "mean_from_the_stack_with_no_layer": -0.037}, "r2SCAN": {"vacuum_step_hafnia_less_silica_eV": -0.775, "slab_gap_eV": 4.109, "highest_filled_state_shares": {"O": 0.93, "Si": 0.0, "Hf": 0.06, "Sc": 0.01, "Gd": 0.0}, "lowest_empty_state_shares": {"O": 0.16, "Si": 0.0, "Hf": 0.76, "Sc": 0.08, "Gd": 0.0}, "threshold_shift_V": -0.775, "largest_force_left_eV_per_angstrom": 0.081, "dopants": {"Gd": {"effective_coordination_number": 5.62, "oxygen_bond_angstrom": 2.33, "share_of_its_oxygens_on_Si": 0.31, "share_of_its_oxygens_on_Hf": 0.69}, "Sc": {"effective_coordination_number": 4.54, "oxygen_bond_angstrom": 2.079, "share_of_its_oxygens_on_Si": 0.4, "share_of_its_oxygens_on_Hf": 0.64}}, "Si_O_Si_bridges": 41, "oxygens_on_one_Si": 14, "O_O_bonds": 0}, "structure_from_the_learned_potentials": {"cell_angstrom": [10.5, 10.5, 29.0], "elements": "O O Si O O O O O O O Si O O O Si Si O O Si Si O O Si Si O O Si O Si Si O Si Si Si Si Si O Si Si O Si O Si O O O O O Si O O O O O O Si O O O O O O O Si O O Si O O O O O Hf O O Hf O O O O O Hf Hf Hf O Hf O O O O Hf O O O Hf O O Hf Hf O O O O O O O Hf O O O Hf Hf Hf O O O O O O O O Hf O O O Hf Hf Hf O Hf O Hf O O Hf O O O O Hf Hf Hf O O Sc O O Sc O Sc O O O O Sc O O O Sc Sc Gd O O Gd", "tags": "01011101001011010000100101111100011100000000010100001111011111011111100021121221221111222221221111221121121221112112212122112112122221121122122111111111111111111111", "positions_angstrom": [[8.918, 8.432, 8.425], [3.058, 0.126, 12.483], [9.775, 1.052, 7.191], [9.247, 8.758, 11.138], [8.104, 6.585, 10.216], [5.312, 0.238, 11.055], [4.837, 8.443, 8.023], [2.2, 6.491, 15.06], [6.283, 1.078, 8.639], [0.777, 1.049, 6.604], [3.745, 0.196, 16.727], [5.702, 6.305, 5.594], [0.596, 0.097, 10.902], [5.019, 6.687, 10.04], [7.134, 6.383, 6.467], [1.955, 10.006, 13.573], [3.78, 4.45, 5.339], [2.109, 9.531, 5.479], [1.842, 8.138, 6.32], [5.511, 2.351, 7.993], [2.727, 9.44, 17.282], [2.535, 3.349, 7.293], [4.111, 5.93, 5.99], [8.506, 4.994, 10.405], [6.579, 3.515, 7.77], [5.094, 9.922, 16.295], [0.414, 1.387, 9.995], [1.672, 3.897, 12.296], [10.131, 9.831, 11.973], [8.328, 8.191, 9.915], [4.159, 5.885, 7.614], [8.142, 3.76, 7.492], [2.794, 3.078, 8.862], [0.127, 3.851, 11.846], [2.993, 4.439, 11.481], [10.274, 3.857, 14.853], [8.94, 2.442, 6.892], [2.239, 0.499, 6.177], [9.228, 8.556, 6.834], [8.087, 7.658, 6.065], [5.133, 6.892, 8.457], [8.111, 5.044, 6.467], [3.501, 2.99, 6.029], [4.367, 2.756, 9.062], [4.866, 2.257, 6.519], [10.242, 2.521, 10.975], [2.849, 6.98, 5.671], [7.64, 4.146, 11.504], [3.508, 9.333, 8.352], [3.264, 0.193, 7.458], [6.653, 6.576, 8.009], [2.259, 8.384, 7.889], [6.975, 9.14, 9.886], [6.795, 2.275, 13.621], [3.103, 6.062, 11.736], [3.978, 9.911, 11.354], [0.204, 7.961, 6.377], [2.601, 4.315, 9.903], [9.366, 0.376, 12.957], [5.377, 6.37, 12.795], [4.198, 8.405, 11.999], [9.883, 3.503, 13.245], [8.663, 4.085, 9.003], [6.607, 0.243, 10.038], [3.307, 9.658, 9.908], [10.056, 5.098, 11.027], [4.519, 6.859, 11.539], [1.818, 1.917, 9.42], [4.153, 3.594, 12.18], [9.102, 10.183, 6.582], [2.8, 1.732, 5.246], [9.939, 0.973, 8.811], [10.344, 8.049, 23.327], [4.969, 8.006, 18.809], [8.544, 5.299, 20.2], [6.844, 2.801, 23.33], [1.276, 5.534, 20.014], [1.597, 4.094, 23.701], [3.344, 1.326, 21.94], [7.775, 7.573, 16.586], [10.342, 9.3, 21.744], [3.344, 2.8, 23.327], [6.813, 1.183, 19.124], [10.372, 0.728, 19.285], [5.238, 10.392, 20.132], [8.22, 5.558, 16.55], [8.594, 1.655, 23.754], [3.344, 6.576, 21.942], [6.845, 6.576, 21.941], [8.592, 9.344, 23.702], [8.594, 5.463, 22.229], [8.647, 7.862, 19.471], [10.345, 6.578, 21.938], [1.593, 1.653, 23.752], [9.96, 0.44, 15.315], [5.04, 5.468, 20.137], [7.099, 9.631, 18.203], [0.147, 7.496, 19.676], [3.344, 8.05, 23.329], [5.094, 1.654, 23.753], [0.178, 9.323, 18.896], [1.363, 3.642, 15.208], [10.343, 1.327, 21.941], [2.892, 6.623, 17.424], [3.131, 4.247, 18.273], [5.095, 6.904, 23.754], [7.393, 2.188, 15.577], [6.843, 9.299, 21.745], [10.343, 4.051, 21.747], [8.537, 0.309, 20.11], [5.854, 8.237, 16.943], [9.985, 4.027, 19.463], [6.845, 8.049, 23.328], [2.256, 7.888, 19.721], [5.512, 2.664, 19.687], [5.09, 4.094, 23.702], [8.59, 4.096, 23.704], [6.75, 5.316, 17.909], [6.844, 1.326, 21.942], [8.26, 2.795, 19.413], [8.596, 6.903, 23.754], [5.094, 0.213, 22.229], [0.149, 7.171, 17.685], [9.45, 2.563, 15.484], [3.344, 4.05, 21.744], [3.242, 6.065, 19.264], [6.731, 4.326, 19.575], [1.593, 0.214, 22.226], [6.61, 1.856, 17.314], [5.094, 5.464, 22.229], [5.093, 9.344, 23.702], [8.592, 0.215, 22.228], [6.844, 4.049, 21.746], [2.702, 9.012, 14.612], [3.392, 9.556, 19.444], [1.592, 9.344, 23.7], [8.044, 0.308, 15.332], [9.56, 4.633, 17.704], [3.344, 9.298, 21.744], [10.344, 2.8, 23.33], [1.582, 7.917, 16.405], [1.593, 5.464, 22.229], [1.593, 6.903, 23.754], [4.034, 4.04, 14.897], [2.847, 2.558, 14.245], [0.788, 9.098, 12.877], [5.01, 7.109, 15.577], [6.829, 8.533, 19.854], [3.793, 0.854, 18.235], [8.246, 2.083, 12.259], [7.771, 1.038, 10.753], [9.78, 0.631, 17.397], [1.285, 0.846, 14.21], [7.172, 4.281, 15.353], [3.773, 7.302, 14.168], [1.879, 0.314, 20.108], [9.735, 5.312, 15.147], [0.834, 2.542, 19.289], [2.831, 4.884, 16.256], [9.078, 8.917, 17.561], [3.221, 2.515, 19.578], [10.469, 9.077, 15.844], [3.403, 1.326, 15.652], [5.89, 4.306, 13.463]]}, "structure_after_r2SCAN": {"cell_angstrom": [10.5, 10.5, 29.0], "elements": "O O Si O O O O O O O Si O O O Si Si O O Si Si O O Si Si O O Si O Si Si O Si Si Si Si Si O Si Si O Si O Si O O O O O Si O O O O O O Si O O O O O O O Si O O Si O O O O O Hf O O Hf O O O O O Hf Hf Hf O Hf O O O O Hf O O O Hf O O Hf Hf O O O O O O O Hf O O O Hf Hf Hf O O O O O O O O Hf O O O Hf Hf Hf O Hf O Hf O O Hf O O O O Hf Hf Hf O O Sc O O Sc O Sc O O O O Sc O O O Sc Sc Gd O O Gd", "tags": "01011101001011010000100101111100011100000000010100001111011111011111100021121221221111222221221111221121121221112112212122112112122221121122122111111111111111111111", "positions_angstrom": [[8.918, 8.432, 8.425], [3.104, 0.177, 12.437], [9.775, 1.052, 7.191], [9.294, 8.754, 11.137], [8.119, 6.598, 10.21], [5.347, 0.271, 11.037], [4.837, 8.443, 8.023], [2.361, 6.558, 14.998], [6.283, 1.078, 8.639], [0.777, 1.049, 6.604], [3.922, 0.223, 16.607], [5.702, 6.305, 5.594], [0.631, 0.093, 10.874], [5.036, 6.681, 10.03], [7.134, 6.383, 6.467], [2.035, 10.049, 13.547], [3.78, 4.45, 5.339], [2.109, 9.531, 5.479], [1.842, 8.138, 6.32], [5.511, 2.351, 7.993], [2.893, 9.495, 17.192], [2.535, 3.349, 7.293], [4.111, 5.93, 5.99], [8.525, 5.009, 10.398], [6.579, 3.515, 7.77], [5.266, 9.922, 16.187], [0.428, 1.386, 9.983], [1.7, 3.918, 12.259], [10.192, 9.825, 11.965], [8.351, 8.2, 9.926], [4.159, 5.885, 7.614], [8.142, 3.76, 7.492], [2.794, 3.078, 8.862], [0.158, 3.87, 11.813], [3.024, 4.461, 11.461], [10.395, 3.889, 14.803], [8.94, 2.442, 6.892], [2.239, 0.499, 6.177], [9.228, 8.556, 6.834], [8.087, 7.658, 6.065], [5.133, 6.892, 8.457], [8.111, 5.044, 6.467], [3.501, 2.99, 6.029], [4.367, 2.756, 9.062], [4.866, 2.257, 6.519], [10.272, 2.537, 10.945], [2.849, 6.98, 5.671], [7.677, 4.172, 11.51], [3.508, 9.333, 8.352], [3.264, 0.193, 7.458], [6.653, 6.576, 8.009], [2.259, 8.384, 7.889], [7.004, 9.154, 9.898], [6.879, 2.278, 13.626], [3.133, 6.08, 11.704], [4.018, 9.941, 11.328], [0.204, 7.961, 6.377], [2.614, 4.329, 9.883], [9.432, 0.386, 12.935], [5.432, 6.412, 12.758], [4.249, 8.438, 11.968], [9.936, 3.507, 13.214], [8.663, 4.085, 9.003], [6.645, 0.259, 10.034], [3.323, 9.668, 9.9], [10.082, 5.112, 10.991], [4.54, 6.885, 11.523], [1.833, 1.911, 9.409], [4.171, 3.607, 12.176], [9.102, 10.183, 6.582], [2.8, 1.732, 5.246], [9.939, 0.973, 8.811], [10.596, 8.1, 23.2], [5.132, 8.035, 18.711], [8.793, 5.348, 20.086], [7.096, 2.852, 23.202], [1.53, 5.612, 19.906], [1.849, 4.145, 23.574], [3.596, 1.377, 21.813], [7.974, 7.625, 16.492], [10.594, 9.351, 21.616], [3.596, 2.851, 23.2], [7.041, 1.202, 19.079], [10.622, 0.766, 19.201], [5.45, 10.464, 20.025], [8.424, 5.621, 16.476], [8.846, 1.706, 23.627], [3.596, 6.628, 21.815], [7.097, 6.627, 21.814], [8.844, 9.395, 23.574], [8.846, 5.515, 22.102], [8.875, 7.91, 19.413], [10.597, 6.629, 21.811], [1.845, 1.704, 23.625], [10.093, 0.5, 15.29], [5.31, 5.538, 20.033], [7.289, 9.65, 18.147], [0.389, 7.541, 19.584], [3.596, 8.101, 23.202], [5.346, 1.705, 23.626], [0.396, 9.365, 18.805], [1.487, 3.686, 15.133], [10.596, 1.378, 21.814], [3.029, 6.708, 17.356], [3.387, 4.354, 18.197], [5.347, 6.955, 23.626], [7.535, 2.224, 15.552], [7.095, 9.35, 21.618], [10.595, 4.102, 21.62], [8.787, 0.363, 20.008], [6.07, 8.286, 16.877], [10.193, 4.053, 19.338], [7.097, 8.1, 23.201], [2.469, 7.964, 19.633], [5.765, 2.712, 19.612], [5.342, 4.146, 23.575], [8.843, 4.147, 23.576], [6.978, 5.385, 17.838], [7.096, 1.378, 21.815], [8.493, 2.852, 19.314], [8.848, 6.954, 23.627], [5.346, 0.264, 22.102], [0.308, 7.213, 17.603], [9.582, 2.6, 15.45], [3.596, 4.101, 21.616], [3.498, 6.17, 19.166], [6.972, 4.357, 19.476], [1.845, 0.265, 22.099], [6.792, 1.887, 17.291], [5.346, 5.515, 22.102], [5.345, 9.395, 23.575], [8.845, 0.266, 22.101], [7.096, 4.1, 21.618], [2.825, 9.076, 14.569], [3.611, 9.616, 19.333], [1.844, 9.395, 23.572], [8.186, 0.354, 15.338], [9.767, 4.652, 17.579], [3.596, 9.349, 21.617], [10.596, 2.851, 23.202], [1.735, 7.976, 16.333], [1.845, 5.515, 22.102], [1.845, 6.955, 23.627], [4.167, 4.073, 14.862], [2.976, 2.614, 14.144], [0.872, 9.12, 12.86], [5.208, 7.122, 15.561], [7.046, 8.485, 19.788], [4.007, 0.895, 18.107], [8.312, 2.077, 12.256], [7.823, 1.055, 10.72], [9.994, 0.699, 17.339], [1.366, 0.895, 14.166], [7.352, 4.311, 15.33], [3.964, 7.392, 14.16], [2.115, 0.368, 20.002], [9.873, 5.367, 15.038], [1.045, 2.593, 19.167], [2.966, 4.949, 16.208], [9.269, 8.962, 17.503], [3.466, 2.581, 19.484], [10.635, 9.148, 15.788], [3.582, 1.326, 15.504], [6.004, 4.352, 13.48]]}, "run_times": ["melt and quench of 2 cells with the learned potential PET-MAD, 64 runs (164 atoms): 2,049 to 6,253 s each on 4 vCPUs (AMD EPYC, Intel Xeon).", "r²SCAN relaxation in VASP, 128 runs (164 atoms): 1,185 to 4,456 s each on 16 vCPUs (AMD EPYC, Intel Xeon).", "HSE06 single point in VASP, 4 runs (164 atoms): 1,251 to 1,996 s each on 16 vCPUs (AMD EPYC, Intel Xeon)."]}